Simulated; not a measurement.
{"formula": "Ba3GeS5", "space_group": "Pnma", "property": "an insulator's quasiparticle gap, as photoemission measures it", "method": {"name": "G₀W₀, starting from the crystal as relaxed in r²SCAN+rVV10", "program": "dft", "settings": {"start": "HSE06"}, "as_run": ["G₀W₀ from HSE06, by the DFT code, on the structure that r²SCAN+rVV10 relaxed in the DFT code, with the screening's full dependence on frequency and without spin–orbit coupling or phonons."], "by_quantity": ["band gap, least direct gap: G₀W₀ from HSE06"], "in_general": "One step of many-body perturbation theory corrects a starting functional's band edges for screened exchange and correlation. Excitons, phonons and spin–orbit coupling, which usually lower absorption edges, are left out. Started from r²SCAN it averaged 0.1 eV above 24 simple solids' measured gaps, and started from HSE06 0.3, scattering by 0.2. From r²SCAN, shallow filled d levels left gaps too narrow, by 1.4 eV in CuCl and 0.5 in ZnO, probably partly because our basis is incomplete. The DFT code calculates the quasiparticle levels. Our own scripts extrapolate them in plane waves and k-points, interpolate the corrections onto the crystal's denser bands, and for heavy atoms may estimate spin–orbit coupling from its effect in r²SCAN."}, "notes": ["G₀W₀ from HSE06, by the DFT code, on the structure that r²SCAN+rVV10 relaxed in the DFT code, with the screening's full dependence on frequency and without spin–orbit coupling or phonons."], "structure": {"cell": {"a": 12.001, "b": 9.564, "c": 8.599}, "sites": [["Ba", "4c", 0.0203, 0.25, 0.1128], ["Ba", "8d", 0.182, 0.0179, 0.5761], ["Ge", "4c", 0.4008, 0.25, 0.8054], ["S", "4c", 0.2188, 0.25, 0.8493], ["S", "4c", 0.2657, 0.25, 0.3182], ["S", "4c", 0.4988, 0.25, 0.0201], ["S", "8d", 0.0557, 0.5593, 0.1801]], "relaxed_in": "r²SCAN+rVV10", "starting_structure": "a measured one from the Crystallography Open Database"}, "values": {"band_gap_by_G₀W₀_from_HSE06_in_eV": 4.03, "least_direct_gap_by_G₀W₀_from_HSE06_in_eV": 4.12, "excess_of_the_least_direct_gap_over_the_band_gap_by_G₀W₀_from_HSE06_in_eV": 0.09}, "notes_on_the_results": {"notes": ["Band gap by G₀W₀: 4.03 eV, indirect, from Γ to the zone-boundary point k = (0, 0, 0.5). The least direct gap is 4.12 eV, at a point near k = (0, 0, 0.33). Here k is in the reciprocal axes of the conventional cell.", "In HSE06, G₀W₀'s two edge states lie 3.18 eV apart. With bare exact exchange in place of HSE06's exchange and correlation they would lie 9.5 eV apart, so screening takes back 5.5 eV. The quasiparticles' weights Z are 0.79 at the top and 0.82 at the bottom.", "Convergence: 8 k-points, with the screening and the empty bands cut off at 100 eV, give an unconverged 4.03 eV. Extrapolating the mesh, from 4 and 8 points, changes that by 0.00 eV. Extrapolating the basis, by runs with harder PAW files and cutoffs of up to 260 eV on a coarser mesh, from r²SCAN, and by a remainder that is fitted to higher cutoffs in small cells, changes it by 0.00 eV. The numerical error is about ±0.06 eV, mostly from the basis.", "Spin–orbit coupling changes r²SCAN's gap by under 0.02 eV."], "on_the_method": {"caveats": ["The numerical error is about ±0.06 eV, mostly from the basis."], "uncertainty_of_the_calculation": {"band gap": "0.06 eV"}}}, "run_times": {"this_calculation": ["G₀W₀@HSE06 quasiparticle energies with their ground state, 2 runs (36 atoms, 2,389 bands, 100 eV screening cutoff): 2.5 min (4 k-points) and 2.5 min (8 k-points) on 60 vCPUs (AMD EPYC).", "G₀W₀@r²SCAN quasiparticle energies with their ground state, 2 runs (36 atoms, 1 k-point): 20 s (2,389 bands, 100 eV screening cutoff) and 43 s (2,559 bands, 105 eV screening cutoff) on 16 vCPUs (AMD EPYC).", "G₀W₀@r²SCAN quasiparticle energies with their ground state, 2 runs (36 atoms, 1 k-point): 1.9 min (4,898 bands, 165 eV screening cutoff) and 4.6 min (9,544 bands, 260 eV screening cutoff) on 60 vCPUs (AMD EPYC).", "r²SCAN+rVV10 single point with band energies (36 atoms, 12 k-points, bands at 1 k-point): 9 s on 16 vCPUs (AMD EPYC).", "r²SCAN single point, 2 runs (36 atoms): 38 s (12 k-points) and 39 s (54 k-points) on 4 vCPUs (Intel Xeon).", "r²SCAN single point with band energies, 4 runs (36 atoms, 12 k-points): from 24 s (bands at 2 k-points) to 73 s (bands at 15 k-points) on 4 vCPUs, summing to 3.2 min.", "r²SCAN+SOC single point with band energies (36 atoms, 12 k-points, with a search for the band edges over many further k-points): 1.9 min on 16 vCPUs (Intel Xeon).", "Together these used 13 vCPU-hours."]}}